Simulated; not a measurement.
{"material": "amorphous DyLaO₃ on GaN", "family": "amorphous insulators on GaN and silicon carbide", "design": {"channel": "GaN", "host": "La", "guest": "Dy", "share": 0.5, "nitrogen": 0}, "what": "one periodic stack of partly crystallised DyLaO₃ and GaN(0001), with two interfaces", "formula": "Dy20Ga120La20H18N120O69", "method": "Quenched from the melt with the learned potential PET-MAD, and partly relaxed in r²SCAN (our DFT code) with the channel's inner planes held. The barriers use this stack's line-up, HSE06 edges for the channel, and dielectric-dependent PBE0 edges for the vibrating glass. The channel is two mirrored halves, whose backs are capped with hydrogen and face each other across a gap.", "check_against_measurements": {"summary": "Barriers for holes were compared with 18 photoemission values from three groups, mostly of simple oxides on GaN. A change of insulator within one group's values was 0.63 eV off, against 1.03 eV for predicting no change, but among the metal oxides alone it was hardly better than predicting no change. Barriers for electrons failed the same check (1.6 eV off, no better than no change), and oxynitrides, the interface's own dipole and the other properties are unchecked.", "properties": {"barrier for holes": {"bar": "missed, with an error in a change of 0.63 eV, where 0.5 was allowed and predicting no change gives 1.03", "least_change_taken_as_resolved": "0.65 eV"}}, "failed": {"barrier for electrons": "an error in a change of 1.63 eV, against a bar of 0.50 and 1.60 for predicting no change"}}, "known_limit": "Against 12 measured cases on GaN and SiC, ten of this method's conduction edges were within about 0.8 eV, as often high as low. MgO's was about 3 eV too low, and that of an oxide of Al and Ti 1.5 eV too high. So a change in the barrier for electrons between insulators was no better than predicting none. Where our DFT code holds a lanthanide's 4f shell in the core, it uses pslibrary's PAW files with an added f projector. That projector was set by agreement with VASP, so a repeat in VASP isn't wholly independent.", "caveats": ["The learned potential treated Dy as Y. DFT has Dy with its 4f shell in the core, so the edges leave out any 4f levels.", "By our own rule, a cell is partly crystallised if its cations' strongest Bragg peak is over half a perfect crystal's. Glassy ones have 0.15 to 0.4 of it, and some lie between.", "The hybrid's gaps of these glasses can miss those of real films by about 2 eV either way. Silica's is 9.9 eV against a measured 8.9 (Afanas'ev and Stesmans, 2000), and MgO's barriers on GaN are 2.3 eV for holes and 0.1 for electrons, against a measured 1.2 and 2.8 (Supardan and colleagues, 2019)."], "against_photoemission": "This very pair wasn't compared. In the check's La₂O₃ on GaN, the barrier for holes is 0.97 eV below one group's measured value. This design may miss by another amount.", "quench_ps": 13.8, "partly_crystallised": true, "strongest_bragg_peak_of_the_cations": 0.528, "barriers_ev": {"electrons": 1.488, "holes": 0.639}, "r2scan_gap_at_one_k_point_ev": 2.234, "largest_force_left_ev_angstrom": 0.119, "structure_from_learned_potential": {"lattice_angstrom": [[9.567, 5.524, 0.0], [-9.567, 5.524, 0.0], [0.0, 0.0, 49.005]], "sites_fractional": [["Ga", 0.9934, 0.4934, 0.5734], ["Ga", 0.1657, 0.8405, 0.5679], ["Ga", 0.0183, 0.0038, 0.5709], ["Ga", 0.1718, 0.3385, 0.5739], ["Ga", 0.3269, 0.6722, 0.5747], ["Ga", 0.3167, 0.1542, 0.5715], ["Ga", 0.4998, 0.5014, 0.5755], ["Ga", 0.6693, 0.8313, 0.5744], ["Ga", 0.5062, 0.003, 0.574], ["Ga", 0.6653, 0.3359, 0.5733], ["Ga", 0.8375, 0.6635, 0.5723], ["Ga", 0.835, 0.1668, 0.5651], ["N", 0.1586, 0.6668, 0.5597], ["N", 0.3394, 0.0006, 0.5592], ["N", 0.1678, 0.1759, 0.5572], ["N", 0.3351, 0.5083, 0.5611], ["N", 0.5032, 0.8346, 0.5607], ["N", 0.4898, 0.3275, 0.5614], ["N", 0.6689, 0.6652, 0.5604], ["N", 0.8412, 0.9997, 0.5614], ["N", 0.6685, 0.1684, 0.5588], ["N", 0.8324, 0.4971, 0.5586], ["N", 0.9972, 0.8321, 0.5571], ["N", 0.0032, 0.3335, 0.559], ["Ga", 0.1658, 0.6656, 0.5195], ["Ga", 0.3353, 0.001, 0.5188], ["Ga", 0.1672, 0.1688, 0.5184], ["Ga", 0.3345, 0.5016, 0.5208], ["Ga", 0.5, 0.8329, 0.5206], ["Ga", 0.4986, 0.3335, 0.5206], ["Ga", 0.6665, 0.6657, 0.5204], ["Ga", 0.8338, 0.9975, 0.5192], ["Ga", 0.6649, 0.1672, 0.5188], ["Ga", 0.8335, 0.4997, 0.5195], ["Ga", 0.9985, 0.8322, 0.518], ["Ga", 0.0028, 0.3355, 0.5188], ["N", 0.0, 0.5, 0.5065], ["N", 0.1667, 0.8333, 0.5065], ["N", 0.0, 0.0, 0.5065], ["N", 0.1667, 0.3333, 0.5065], ["N", 0.3333, 0.6667, 0.5065], ["N", 0.3333, 0.1667, 0.5065], ["N", 0.5, 0.5, 0.5065], ["N", 0.6667, 0.8333, 0.5065], ["N", 0.5, 0.0, 0.5065], ["N", 0.6667, 0.3333, 0.5065], ["N", 0.8333, 0.6667, 0.5065], ["N", 0.8333, 0.1667, 0.5065], ["Ga", 0.0, 0.5, 0.4665], ["Ga", 0.1667, 0.8333, 0.4665], ["Ga", 0.0, 0.0, 0.4665], ["Ga", 0.1667, 0.3333, 0.4665], ["Ga", 0.3333, 0.6667, 0.4665], ["Ga", 0.3333, 0.1667, 0.4665], ["Ga", 0.5, 0.5, 0.4665], ["Ga", 0.6667, 0.8333, 0.4665], ["Ga", 0.5, 0.0, 0.4665], ["Ga", 0.6667, 0.3333, 0.4665], ["Ga", 0.8333, 0.6667, 0.4665], ["Ga", 0.8333, 0.1667, 0.4665], ["N", 0.1667, 0.6667, 0.4535], ["N", 0.3333, 1.0, 0.4535], ["N", 0.1667, 0.1667, 0.4535], ["N", 0.3333, 0.5, 0.4535], ["N", 0.5, 0.8333, 0.4535], ["N", 0.5, 0.3333, 0.4535], ["N", 0.6667, 0.6667, 0.4535], ["N", 0.8333, 1.0, 0.4535], ["N", 0.6667, 0.1667, 0.4535], ["N", 0.8333, 0.5, 0.4535], ["N", 0.0, 0.8333, 0.4535], ["N", 1.0, 0.3333, 0.4535], ["Ga", 0.1667, 0.6667, 0.4135], ["Ga", 0.3333, 1.0, 0.4135], ["Ga", 0.1667, 0.1667, 0.4135], ["Ga", 0.3333, 0.5, 0.4135], ["Ga", 0.5, 0.8333, 0.4135], ["Ga", 0.5, 0.3333, 0.4135], ["Ga", 0.6667, 0.6667, 0.4135], ["Ga", 0.8333, 1.0, 0.4135], ["Ga", 0.6667, 0.1667, 0.4135], ["Ga", 0.8333, 0.5, 0.4135], ["Ga", 0.0, 0.8333, 0.4135], ["Ga", 1.0, 0.3333, 0.4135], ["N", 0.0, 0.5, 0.4005], ["N", 0.1667, 0.8333, 0.4005], ["N", 0.0, 0.0, 0.4005], ["N", 0.1667, 0.3333, 0.4005], ["N", 0.3333, 0.6667, 0.4005], ["N", 0.3333, 0.1667, 0.4005], ["N", 0.5, 0.5, 0.4005], ["N", 0.6667, 0.8333, 0.4005], ["N", 0.5, 0.0, 0.4005], ["N", 0.6667, 0.3333, 0.4005], ["N", 0.8333, 0.6667, 0.4005], ["N", 0.8333, 0.1667, 0.4005], ["Ga", 0.0, 0.5, 0.3606], ["Ga", 0.1667, 0.8333, 0.3606], ["Ga", 0.0, 0.0, 0.3606], ["Ga", 0.1667, 0.3333, 0.3606], ["Ga", 0.3333, 0.6667, 0.3606], ["Ga", 0.3333, 0.1667, 0.3606], ["Ga", 0.5, 0.5, 0.3606], ["Ga", 0.6667, 0.8333, 0.3606], ["Ga", 0.5, 0.0, 0.3606], ["Ga", 0.6667, 0.3333, 0.3606], ["Ga", 0.8333, 0.6667, 0.3606], ["Ga", 0.8333, 0.1667, 0.3606], ["N", 0.1667, 0.6667, 0.3475], ["N", 0.3333, 1.0, 0.3475], ["N", 0.1667, 0.1667, 0.3475], ["N", 0.3333, 0.5, 0.3475], ["N", 0.5, 0.8333, 0.3475], ["N", 0.5, 0.3333, 0.3475], ["N", 0.6667, 0.6667, 0.3475], ["N", 0.8333, 1.0, 0.3475], ["N", 0.6667, 0.1667, 0.3475], ["N", 0.8333, 0.5, 0.3475], ["N", 0.0, 0.8333, 0.3475], ["N", 1.0, 0.3333, 0.3475], ["H", 0.3333, 1.0, 0.3267], ["H", 0.1667, 0.1667, 0.3267], ["H", 0.3333, 0.5, 0.3267], ["H", 0.5, 0.8333, 0.3267], ["H", 0.6667, 0.6667, 0.3267], ["H", 0.6667, 0.1667, 0.3267], ["H", 0.8333, 0.5, 0.3267], ["H", 0.0, 0.8333, 0.3267], ["H", 1.0, 0.3333, 0.3267], ["Ga", 0.0079, 0.4991, 0.9988], ["Ga", 0.1648, 0.8312, 0.9996], ["Ga", 0.9993, 0.997, 0.008], ["Ga", 0.1726, 0.3408, 0.9993], ["Ga", 0.3368, 0.6673, 0.0085], ["Ga", 0.3333, 0.1639, 0.998], ["Ga", 0.5044, 0.4978, 0.9988], ["Ga", 0.6658, 0.8327, 0.9973], ["Ga", 0.4951, 0.9954, 0.9997], ["Ga", 0.6752, 0.3306, 0.9985], ["Ga", 0.8313, 0.6681, 0.9993], ["Ga", 0.8507, 0.1664, 0.9999], ["N", 0.1689, 0.6673, 0.0139], ["N", 0.3305, 0.9987, 0.013], ["N", 0.1675, 0.1684, 0.0122], ["N", 0.3399, 0.5008, 0.014], ["N", 0.5033, 0.8345, 0.0138], ["N", 0.5032, 0.3288, 0.0119], ["N", 0.6655, 0.6674, 0.0128], ["N", 0.8307, 0.9933, 0.0142], ["N", 0.6733, 0.1608, 0.0115], ["N", 0.8397, 0.5022, 0.0116], ["N", 0.9993, 0.8303, 0.0142], ["N", 0.0068, 0.3361, 0.0137], ["Ga", 0.1648, 0.6665, 0.0539], ["Ga", 0.3331, 0.0002, 0.0526], ["Ga", 0.1692, 0.1689, 0.0534], ["Ga", 0.3347, 0.4983, 0.054], ["Ga", 0.503, 0.8359, 0.0538], ["Ga", 0.501, 0.3327, 0.0521], ["Ga", 0.6664, 0.6671, 0.0523], ["Ga", 0.8307, 0.999, 0.0539], ["Ga", 0.6677, 0.1664, 0.052], ["Ga", 0.8339, 0.5, 0.0521], ["Ga", 0.9995, 0.8307, 0.0541], ["Ga", 0.0007, 0.334, 0.0531], ["N", 0.0, 0.5, 0.0661], ["N", 0.1667, 0.8333, 0.0661], ["N", 0.0, 0.0, 0.0661], ["N", 0.1667, 0.3333, 0.0661], ["N", 0.3333, 0.6667, 0.0661], ["N", 0.3333, 0.1667, 0.0661], ["N", 0.5, 0.5, 0.0661], ["N", 0.6667, 0.8333, 0.0661], ["N", 0.5, 0.0, 0.0661], ["N", 0.6667, 0.3333, 0.0661], ["N", 0.8333, 0.6667, 0.0661], ["N", 0.8333, 0.1667, 0.0661], ["Ga", 0.0, 0.5, 0.106], ["Ga", 0.1667, 0.8333, 0.106], ["Ga", 0.0, 0.0, 0.106], ["Ga", 0.1667, 0.3333, 0.106], ["Ga", 0.3333, 0.6667, 0.106], ["Ga", 0.3333, 0.1667, 0.106], ["Ga", 0.5, 0.5, 0.106], ["Ga", 0.6667, 0.8333, 0.106], ["Ga", 0.5, 0.0, 0.106], ["Ga", 0.6667, 0.3333, 0.106], ["Ga", 0.8333, 0.6667, 0.106], ["Ga", 0.8333, 0.1667, 0.106], ["N", 0.1667, 0.6667, 0.1191], ["N", 0.3333, 1.0, 0.1191], ["N", 0.1667, 0.1667, 0.1191], ["N", 0.3333, 0.5, 0.1191], ["N", 0.5, 0.8333, 0.1191], ["N", 0.5, 0.3333, 0.1191], ["N", 0.6667, 0.6667, 0.1191], ["N", 0.8333, 1.0, 0.1191], ["N", 0.6667, 0.1667, 0.1191], ["N", 0.8333, 0.5, 0.1191], ["N", 0.0, 0.8333, 0.1191], ["N", 1.0, 0.3333, 0.1191], ["Ga", 0.1667, 0.6667, 0.159], ["Ga", 0.3333, 1.0, 0.159], ["Ga", 0.1667, 0.1667, 0.159], ["Ga", 0.3333, 0.5, 0.159], ["Ga", 0.5, 0.8333, 0.159], ["Ga", 0.5, 0.3333, 0.159], ["Ga", 0.6667, 0.6667, 0.159], ["Ga", 0.8333, 1.0, 0.159], ["Ga", 0.6667, 0.1667, 0.159], ["Ga", 0.8333, 0.5, 0.159], ["Ga", 0.0, 0.8333, 0.159], ["Ga", 1.0, 0.3333, 0.159], ["N", 0.0, 0.5, 0.1721], ["N", 0.1667, 0.8333, 0.1721], ["N", 0.0, 0.0, 0.1721], ["N", 0.1667, 0.3333, 0.1721], ["N", 0.3333, 0.6667, 0.1721], ["N", 0.3333, 0.1667, 0.1721], ["N", 0.5, 0.5, 0.1721], ["N", 0.6667, 0.8333, 0.1721], ["N", 0.5, 0.0, 0.1721], ["N", 0.6667, 0.3333, 0.1721], ["N", 0.8333, 0.6667, 0.1721], ["N", 0.8333, 0.1667, 0.1721], ["Ga", 0.0, 0.5, 0.212], ["Ga", 0.1667, 0.8333, 0.212], ["Ga", 0.0, 0.0, 0.212], ["Ga", 0.1667, 0.3333, 0.212], ["Ga", 0.3333, 0.6667, 0.212], ["Ga", 0.3333, 0.1667, 0.212], ["Ga", 0.5, 0.5, 0.212], ["Ga", 0.6667, 0.8333, 0.212], ["Ga", 0.5, 0.0, 0.212], ["Ga", 0.6667, 0.3333, 0.212], ["Ga", 0.8333, 0.6667, 0.212], ["Ga", 0.8333, 0.1667, 0.212], ["N", 0.1667, 0.6667, 0.2251], ["N", 0.3333, 1.0, 0.2251], ["N", 0.1667, 0.1667, 0.2251], ["N", 0.3333, 0.5, 0.2251], ["N", 0.5, 0.8333, 0.2251], ["N", 0.5, 0.3333, 0.2251], ["N", 0.6667, 0.6667, 0.2251], ["N", 0.8333, 1.0, 0.2251], ["N", 0.6667, 0.1667, 0.2251], ["N", 0.8333, 0.5, 0.2251], ["N", 0.0, 0.8333, 0.2251], ["N", 1.0, 0.3333, 0.2251], ["H", 0.3333, 1.0, 0.2459], ["H", 0.1667, 0.1667, 0.2459], ["H", 0.3333, 0.5, 0.2459], ["H", 0.5, 0.8333, 0.2459], ["H", 0.6667, 0.6667, 0.2459], ["H", 0.6667, 0.1667, 0.2459], ["H", 0.8333, 0.5, 0.2459], ["H", 0.0, 0.8333, 0.2459], ["H", 1.0, 0.3333, 0.2459], ["La", 0.75, 0.1081, 0.6957], ["Dy", 0.4851, 0.1766, 0.8753], ["O", 0.4692, 0.9738, 0.9629], ["O", 0.7145, 0.8664, 0.8461], ["O", 0.2118, 0.3733, 0.9631], ["O", 0.2971, 0.7093, 0.6098], ["Dy", 0.1426, 0.1922, 0.7054], ["O", 0.5066, 0.3786, 0.8511], ["O", 0.531, 0.3666, 0.7582], ["O", 0.5262, 0.1386, 0.916], ["Dy", 0.5087, 0.4173, 0.8066], ["O", 0.9982, 0.4635, 0.61], ["O", 0.5354, 0.0006, 0.669], ["Dy", 0.533, 0.3382, 0.7056], ["O", 0.9488, 0.5046, 0.8903], ["La", 0.9246, 0.2857, 0.8756], ["O", 0.9968, 0.2896, 0.7071], ["O", 0.8129, 0.2253, 0.656], ["O", 0.1358, 0.1972, 0.6607], ["Dy", 0.0719, 0.5183, 0.6991], ["La", 0.3716, 0.4178, 0.6503], ["O", 0.7296, 0.5802, 0.7999], ["La", 0.6082, 0.861, 0.8826], ["La", 0.9943, 0.3183, 0.7556], ["Dy", 0.7678, 0.541, 0.7543], ["O", 0.9485, 0.5805, 0.674], ["O", 0.1716, 0.5138, 0.6616], ["Dy", 0.3263, 0.1678, 0.7573], ["O", 0.5908, 0.1605, 0.7176], ["O", 0.1258, 0.963, 0.8285], ["O", 0.3137, 0.1335, 0.7122], ["O", 0.1332, 0.355, 0.9084], ["O", 0.5142, 0.9118, 0.7958], ["La", 0.3279, 0.4106, 0.8773], ["O", 0.9134, 0.8217, 0.6574], ["O", 0.083, 0.3566, 0.8], ["O", 0.7809, 0.0829, 0.8993], ["O", 0.6534, 0.8458, 0.9604], ["Dy", 0.1385, 0.6879, 0.8727], ["O", 0.9599, 0.718, 0.8573], ["O", 0.0961, 0.9804, 0.9122], ["O", 0.1725, 0.726, 0.8047], ["O", 0.1984, 0.7108, 0.9149], ["Dy", 0.2348, 0.5391, 0.934], ["Dy", 0.3535, 0.9659, 0.695], ["O", 0.5066, 0.3041, 0.6625], ["Dy", 0.6552, 0.6768, 0.9364], ["O", 0.7578, 0.7981, 0.8986], ["Dy", 0.9313, 0.7465, 0.698], ["La", 0.4711, 0.6454, 0.7174], ["O", 0.5121, 0.4937, 0.9617], ["O", 0.8848, 0.6871, 0.6084], ["O", 0.7924, 0.0921, 0.7476], ["La", 0.0968, 0.1466, 0.8116], ["La", 0.6371, 0.7954, 0.8019], ["O", 0.6906, 0.3168, 0.9613], ["Dy", 0.8843, 0.9396, 0.75], ["Dy", 0.5184, 0.3238, 0.9381], ["O", 0.1442, 0.7695, 0.709], ["La", 0.4867, 0.8265, 0.6371], ["O", 0.3348, 0.1979, 0.8022], ["Dy", 0.1041, 0.0013, 0.6427], ["Dy", 0.5568, 0.9962, 0.7531], ["O", 0.1761, 0.3171, 0.6105], ["Dy", 0.7171, 0.6886, 0.6341], ["La", 0.1797, 0.7337, 0.7521], ["O", 0.6819, 0.8377, 0.612], ["O", 0.0637, 0.1816, 0.8574], ["La", 0.0664, 0.6676, 0.6351], ["O", 0.8246, 0.6843, 0.9624], ["O", 0.938, 0.4938, 0.7464], ["O", 0.1564, 0.0126, 0.5979], ["O", 0.518, 0.524, 0.6127], ["O", 0.9039, 0.1531, 0.9645], ["O", 0.4347, 0.6088, 0.9079], ["La", 0.2883, 0.953, 0.9324], ["O", 0.5279, 0.0253, 0.6106], ["O", 0.715, 0.5672, 0.7131], ["La", 0.6902, 0.1034, 0.9429], ["O", 0.3665, 0.9494, 0.8626], ["O", 0.5404, 0.6673, 0.6654], ["O", 0.1965, 0.5427, 0.8555], ["O", 0.6913, 0.5056, 0.9149], ["La", 0.1061, 0.1723, 0.938], ["La", 0.9447, 0.6023, 0.9371], ["O", 0.4305, 0.5622, 0.8106], ["O", 0.8965, 0.9351, 0.7956], ["O", 0.0497, 0.5101, 0.9621], ["O", 0.343, 0.9832, 0.7646], ["O", 0.2225, 0.5575, 0.7359], ["O", 0.6476, 0.7842, 0.7518], ["O", 0.7069, 0.282, 0.8632], ["O", 0.6742, 0.3499, 0.6091], ["O", 0.3122, 0.1565, 0.9604], ["O", 0.2258, 0.9143, 0.6565], ["Dy", 0.2316, 0.5592, 0.8132], ["O", 0.948, 0.7633, 0.7555], ["La", 0.7505, 0.5102, 0.8706], ["La", 0.9698, 0.9354, 0.8741], ["La", 0.3403, 0.9682, 0.8153], ["O", 0.1162, 0.1629, 0.7548], ["O", 0.4345, 0.8449, 0.7228], ["O", 0.3701, 0.4083, 0.7016], ["La", 0.9628, 0.7636, 0.8078], ["Dy", 0.6118, 0.204, 0.6398], ["Dy", 0.0295, 0.3283, 0.6392], ["O", 0.9635, 0.9683, 0.7085], ["O", 0.1294, 0.8097, 0.9635], ["O", 0.3684, 0.2643, 0.9021]]}, "structure_after_r2scan": {"lattice_angstrom": [[9.567, 5.524, 0.0], [-9.567, 5.524, 0.0], [0.0, 0.0, 49.005]], "sites_fractional": [["Ga", 0.9927, 0.4941, 0.5741], ["Ga", 0.1657, 0.8368, 0.5683], ["Ga", 0.0184, 0.004, 0.5718], ["Ga", 0.1692, 0.3375, 0.5742], ["Ga", 0.3253, 0.6721, 0.5748], ["Ga", 0.3155, 0.1547, 0.572], ["Ga", 0.4984, 0.5011, 0.5753], ["Ga", 0.6682, 0.8316, 0.5745], ["Ga", 0.5047, 0.0039, 0.574], ["Ga", 0.6646, 0.3365, 0.5738], ["Ga", 0.837, 0.6643, 0.5724], ["Ga", 0.8341, 0.167, 0.5658], ["N", 0.1578, 0.6647, 0.5593], ["N", 0.3364, 0.0003, 0.5594], ["N", 0.1668, 0.1755, 0.5573], ["N", 0.3332, 0.5075, 0.5612], ["N", 0.5021, 0.835, 0.5608], ["N", 0.4891, 0.3275, 0.5613], ["N", 0.6681, 0.6657, 0.5603], ["N", 0.8408, 0.9998, 0.5615], ["N", 0.668, 0.1691, 0.5589], ["N", 0.8319, 0.4976, 0.5588], ["N", 0.999, 0.8331, 0.5575], ["N", 0.0018, 0.334, 0.5592], ["Ga", 0.1655, 0.6653, 0.5196], ["Ga", 0.3349, 0.001, 0.5192], ["Ga", 0.1672, 0.1688, 0.5187], ["Ga", 0.334, 0.5014, 0.521], ["Ga", 0.4999, 0.8329, 0.5208], ["Ga", 0.4983, 0.3333, 0.5208], ["Ga", 0.6664, 0.6658, 0.5205], ["Ga", 0.8341, 0.9977, 0.5197], ["Ga", 0.6651, 0.1675, 0.5192], ["Ga", 0.8335, 0.4998, 0.5198], ["Ga", 0.9987, 0.8324, 0.5185], ["Ga", 0.0026, 0.3356, 0.5193], ["N", 0.0, 0.5, 0.5065], ["N", 0.1667, 0.8333, 0.5065], ["N", 0.0, 0.0, 0.5065], ["N", 0.1667, 0.3333, 0.5065], ["N", 0.3333, 0.6667, 0.5065], ["N", 0.3333, 0.1667, 0.5065], ["N", 0.5, 0.5, 0.5065], ["N", 0.6667, 0.8333, 0.5065], ["N", 0.5, 0.0, 0.5065], ["N", 0.6667, 0.3333, 0.5065], ["N", 0.8333, 0.6667, 0.5065], ["N", 0.8333, 0.1667, 0.5065], ["Ga", 0.0, 0.5, 0.4665], ["Ga", 0.1667, 0.8333, 0.4665], ["Ga", 0.0, 0.0, 0.4665], ["Ga", 0.1667, 0.3333, 0.4665], ["Ga", 0.3333, 0.6667, 0.4665], ["Ga", 0.3333, 0.1667, 0.4665], ["Ga", 0.5, 0.5, 0.4665], ["Ga", 0.6667, 0.8333, 0.4665], ["Ga", 0.5, 0.0, 0.4665], ["Ga", 0.6667, 0.3333, 0.4665], ["Ga", 0.8333, 0.6667, 0.4665], ["Ga", 0.8333, 0.1667, 0.4665], ["N", 0.1667, 0.6667, 0.4535], ["N", 0.3333, 1.0, 0.4535], ["N", 0.1667, 0.1667, 0.4535], ["N", 0.3333, 0.5, 0.4535], ["N", 0.5, 0.8333, 0.4535], ["N", 0.5, 0.3333, 0.4535], ["N", 0.6667, 0.6667, 0.4535], ["N", 0.8333, 1.0, 0.4535], ["N", 0.6667, 0.1667, 0.4535], ["N", 0.8333, 0.5, 0.4535], ["N", 0.0, 0.8333, 0.4535], ["N", 1.0, 0.3333, 0.4535], ["Ga", 0.1667, 0.6667, 0.4135], ["Ga", 0.3333, 1.0, 0.4135], ["Ga", 0.1667, 0.1667, 0.4135], ["Ga", 0.3333, 0.5, 0.4135], ["Ga", 0.5, 0.8333, 0.4135], ["Ga", 0.5, 0.3333, 0.4135], ["Ga", 0.6667, 0.6667, 0.4135], ["Ga", 0.8333, 1.0, 0.4135], ["Ga", 0.6667, 0.1667, 0.4135], ["Ga", 0.8333, 0.5, 0.4135], ["Ga", 0.0, 0.8333, 0.4135], ["Ga", 1.0, 0.3333, 0.4135], ["N", 0.0, 0.5, 0.4005], ["N", 0.1667, 0.8333, 0.4005], ["N", 0.0, 0.0, 0.4005], ["N", 0.1667, 0.3333, 0.4005], ["N", 0.3333, 0.6667, 0.4005], ["N", 0.3333, 0.1667, 0.4005], ["N", 0.5, 0.5, 0.4005], ["N", 0.6667, 0.8333, 0.4005], ["N", 0.5, 0.0, 0.4005], ["N", 0.6667, 0.3333, 0.4005], ["N", 0.8333, 0.6667, 0.4005], ["N", 0.8333, 0.1667, 0.4005], ["Ga", 0.0, 0.5, 0.3606], ["Ga", 0.1667, 0.8333, 0.3606], ["Ga", 0.0, 0.0, 0.3606], ["Ga", 0.1667, 0.3333, 0.3606], ["Ga", 0.3333, 0.6667, 0.3606], ["Ga", 0.3333, 0.1667, 0.3606], ["Ga", 0.5, 0.5, 0.3606], ["Ga", 0.6667, 0.8333, 0.3606], ["Ga", 0.5, 0.0, 0.3606], ["Ga", 0.6667, 0.3333, 0.3606], ["Ga", 0.8333, 0.6667, 0.3606], ["Ga", 0.8333, 0.1667, 0.3606], ["N", 0.1667, 0.6667, 0.3475], ["N", 0.3333, 1.0, 0.3475], ["N", 0.1667, 0.1667, 0.3475], ["N", 0.3333, 0.5, 0.3475], ["N", 0.5, 0.8333, 0.3475], ["N", 0.5, 0.3333, 0.3475], ["N", 0.6667, 0.6667, 0.3475], ["N", 0.8333, 1.0, 0.3475], ["N", 0.6667, 0.1667, 0.3475], ["N", 0.8333, 0.5, 0.3475], ["N", 0.0, 0.8333, 0.3475], ["N", 1.0, 0.3333, 0.3475], ["H", 0.3333, 1.0, 0.3267], ["H", 0.1667, 0.1667, 0.3267], ["H", 0.3333, 0.5, 0.3267], ["H", 0.5, 0.8333, 0.3267], ["H", 0.6667, 0.6667, 0.3267], ["H", 0.6667, 0.1667, 0.3267], ["H", 0.8333, 0.5, 0.3267], ["H", 0.0, 0.8333, 0.3267], ["H", 1.0, 0.3333, 0.3267], ["Ga", 0.005, 0.4995, 0.9982], ["Ga", 0.1632, 0.8315, 0.9994], ["Ga", 0.9981, 0.998, 0.007], ["Ga", 0.1705, 0.3418, 0.9985], ["Ga", 0.3356, 0.6675, 0.0079], ["Ga", 0.3307, 0.164, 0.9979], ["Ga", 0.5025, 0.4979, 0.9989], ["Ga", 0.664, 0.8332, 0.9976], ["Ga", 0.4926, 0.9951, 0.9993], ["Ga", 0.6724, 0.3298, 0.9981], ["Ga", 0.8296, 0.6689, 0.999], ["Ga", 0.8483, 0.1669, 0.9992], ["N", 0.1674, 0.667, 0.0136], ["N", 0.3288, 0.9991, 0.013], ["N", 0.1661, 0.1699, 0.0122], ["N", 0.3379, 0.5007, 0.0138], ["N", 0.5014, 0.8351, 0.0139], ["N", 0.5014, 0.3287, 0.0119], ["N", 0.664, 0.6676, 0.0129], ["N", 0.8302, 0.9947, 0.014], ["N", 0.6714, 0.1607, 0.0114], ["N", 0.8372, 0.5021, 0.0115], ["N", 0.9979, 0.8313, 0.0141], ["N", 0.0049, 0.3367, 0.0134], ["Ga", 0.1646, 0.6664, 0.0535], ["Ga", 0.3329, 0.0003, 0.0524], ["Ga", 0.1688, 0.169, 0.053], ["Ga", 0.3344, 0.4984, 0.0537], ["Ga", 0.5026, 0.8359, 0.0536], ["Ga", 0.5008, 0.3325, 0.0519], ["Ga", 0.6662, 0.667, 0.0523], ["Ga", 0.8308, 0.9992, 0.0536], ["Ga", 0.6675, 0.1662, 0.0517], ["Ga", 0.8335, 0.5, 0.0517], ["Ga", 0.9993, 0.8312, 0.0537], ["Ga", 0.0005, 0.334, 0.0527], ["N", 0.0, 0.5, 0.0661], ["N", 0.1667, 0.8333, 0.0661], ["N", 0.0, 0.0, 0.0661], ["N", 0.1667, 0.3333, 0.0661], ["N", 0.3333, 0.6667, 0.0661], ["N", 0.3333, 0.1667, 0.0661], ["N", 0.5, 0.5, 0.0661], ["N", 0.6667, 0.8333, 0.0661], ["N", 0.5, 0.0, 0.0661], ["N", 0.6667, 0.3333, 0.0661], ["N", 0.8333, 0.6667, 0.0661], ["N", 0.8333, 0.1667, 0.0661], ["Ga", 0.0, 0.5, 0.106], ["Ga", 0.1667, 0.8333, 0.106], ["Ga", 0.0, 0.0, 0.106], ["Ga", 0.1667, 0.3333, 0.106], ["Ga", 0.3333, 0.6667, 0.106], ["Ga", 0.3333, 0.1667, 0.106], ["Ga", 0.5, 0.5, 0.106], ["Ga", 0.6667, 0.8333, 0.106], ["Ga", 0.5, 0.0, 0.106], ["Ga", 0.6667, 0.3333, 0.106], ["Ga", 0.8333, 0.6667, 0.106], ["Ga", 0.8333, 0.1667, 0.106], ["N", 0.1667, 0.6667, 0.1191], ["N", 0.3333, 1.0, 0.1191], ["N", 0.1667, 0.1667, 0.1191], ["N", 0.3333, 0.5, 0.1191], ["N", 0.5, 0.8333, 0.1191], ["N", 0.5, 0.3333, 0.1191], ["N", 0.6667, 0.6667, 0.1191], ["N", 0.8333, 1.0, 0.1191], ["N", 0.6667, 0.1667, 0.1191], ["N", 0.8333, 0.5, 0.1191], ["N", 0.0, 0.8333, 0.1191], ["N", 1.0, 0.3333, 0.1191], ["Ga", 0.1667, 0.6667, 0.159], ["Ga", 0.3333, 1.0, 0.159], ["Ga", 0.1667, 0.1667, 0.159], ["Ga", 0.3333, 0.5, 0.159], ["Ga", 0.5, 0.8333, 0.159], ["Ga", 0.5, 0.3333, 0.159], ["Ga", 0.6667, 0.6667, 0.159], ["Ga", 0.8333, 1.0, 0.159], ["Ga", 0.6667, 0.1667, 0.159], ["Ga", 0.8333, 0.5, 0.159], ["Ga", 0.0, 0.8333, 0.159], ["Ga", 1.0, 0.3333, 0.159], ["N", 0.0, 0.5, 0.1721], ["N", 0.1667, 0.8333, 0.1721], ["N", 0.0, 0.0, 0.1721], ["N", 0.1667, 0.3333, 0.1721], ["N", 0.3333, 0.6667, 0.1721], ["N", 0.3333, 0.1667, 0.1721], ["N", 0.5, 0.5, 0.1721], ["N", 0.6667, 0.8333, 0.1721], ["N", 0.5, 0.0, 0.1721], ["N", 0.6667, 0.3333, 0.1721], ["N", 0.8333, 0.6667, 0.1721], ["N", 0.8333, 0.1667, 0.1721], ["Ga", 0.0, 0.5, 0.212], ["Ga", 0.1667, 0.8333, 0.212], ["Ga", 0.0, 0.0, 0.212], ["Ga", 0.1667, 0.3333, 0.212], ["Ga", 0.3333, 0.6667, 0.212], ["Ga", 0.3333, 0.1667, 0.212], ["Ga", 0.5, 0.5, 0.212], ["Ga", 0.6667, 0.8333, 0.212], ["Ga", 0.5, 0.0, 0.212], ["Ga", 0.6667, 0.3333, 0.212], ["Ga", 0.8333, 0.6667, 0.212], ["Ga", 0.8333, 0.1667, 0.212], ["N", 0.1667, 0.6667, 0.2251], ["N", 0.3333, 1.0, 0.2251], ["N", 0.1667, 0.1667, 0.2251], ["N", 0.3333, 0.5, 0.2251], ["N", 0.5, 0.8333, 0.2251], ["N", 0.5, 0.3333, 0.2251], ["N", 0.6667, 0.6667, 0.2251], ["N", 0.8333, 1.0, 0.2251], ["N", 0.6667, 0.1667, 0.2251], ["N", 0.8333, 0.5, 0.2251], ["N", 0.0, 0.8333, 0.2251], ["N", 1.0, 0.3333, 0.2251], ["H", 0.3333, 1.0, 0.2459], ["H", 0.1667, 0.1667, 0.2459], ["H", 0.3333, 0.5, 0.2459], ["H", 0.5, 0.8333, 0.2459], ["H", 0.6667, 0.6667, 0.2459], ["H", 0.6667, 0.1667, 0.2459], ["H", 0.8333, 0.5, 0.2459], ["H", 0.0, 0.8333, 0.2459], ["H", 1.0, 0.3333, 0.2459], ["La", 0.7283, 0.1154, 0.6978], ["Dy", 0.4682, 0.1744, 0.875], ["O", 0.4624, 0.9716, 0.9627], ["O", 0.6963, 0.856, 0.8471], ["O", 0.2065, 0.3803, 0.9624], ["O", 0.2932, 0.7156, 0.6092], ["Dy", 0.1246, 0.1947, 0.7069], ["O", 0.4945, 0.372, 0.8518], ["O", 0.5078, 0.3614, 0.7582], ["O", 0.5131, 0.1368, 0.9155], ["Dy", 0.4885, 0.3997, 0.8075], ["O", 0.9936, 0.467, 0.6107], ["O", 0.5205, 0.0008, 0.6676], ["Dy", 0.5096, 0.3331, 0.7047], ["O", 0.9416, 0.5051, 0.8891], ["La", 0.9129, 0.2837, 0.8742], ["O", 0.9844, 0.2979, 0.7096], ["O", 0.8005, 0.2255, 0.6559], ["O", 0.1195, 0.1978, 0.6618], ["Dy", 0.0752, 0.5272, 0.7003], ["La", 0.3556, 0.4144, 0.6492], ["O", 0.6988, 0.584, 0.8], ["La", 0.5903, 0.8531, 0.8839], ["La", 0.966, 0.3273, 0.7583], ["Dy", 0.7334, 0.5456, 0.7552], ["O", 0.935, 0.5752, 0.6773], ["O", 0.1623, 0.5168, 0.6619], ["Dy", 0.314, 0.1542, 0.757], ["O", 0.567, 0.169, 0.7126], ["O", 0.1071, 0.9604, 0.8292], ["O", 0.295, 0.1338, 0.7119], ["O", 0.1262, 0.3621, 0.907], ["O", 0.4443, 0.8271, 0.7968], ["La", 0.3185, 0.418, 0.875], ["O", 0.9083, 0.8135, 0.6577], ["O", 0.0731, 0.3615, 0.8009], ["O", 0.7751, 0.0812, 0.8991], ["O", 0.6469, 0.8437, 0.961], ["Dy", 0.1289, 0.6913, 0.8711], ["O", 0.9409, 0.7172, 0.8584], ["O", 0.0862, 0.9805, 0.9122], ["O", 0.1386, 0.7217, 0.808], ["O", 0.1875, 0.7131, 0.9138], ["Dy", 0.2255, 0.5421, 0.9326], ["Dy", 0.3471, 0.9659, 0.6962], ["O", 0.4874, 0.3046, 0.6613], ["Dy", 0.6459, 0.6746, 0.9367], ["O", 0.7441, 0.792, 0.8991], ["Dy", 0.9204, 0.7495, 0.6999], ["La", 0.4977, 0.6503, 0.712], ["O", 0.506, 0.4906, 0.9621], ["O", 0.8797, 0.6885, 0.6085], ["O", 0.7626, 0.0851, 0.749], ["La", 0.0848, 0.147, 0.8107], ["La", 0.6164, 0.766, 0.8046], ["O", 0.6815, 0.3121, 0.9611], ["Dy", 0.8713, 0.9467, 0.7511], ["Dy", 0.5096, 0.3217, 0.9379], ["O", 0.1346, 0.7688, 0.7103], ["La", 0.4814, 0.831, 0.6369], ["O", 0.3223, 0.18, 0.8021], ["Dy", 0.0955, 0.0025, 0.6443], ["Dy", 0.5322, 0.9351, 0.7555], ["O", 0.1639, 0.3156, 0.6109], ["Dy", 0.7091, 0.6851, 0.634], ["La", 0.1286, 0.7257, 0.7553], ["O", 0.6797, 0.838, 0.612], ["O", 0.0485, 0.1813, 0.8571], ["La", 0.0507, 0.6667, 0.6377], ["O", 0.8196, 0.6866, 0.9624], ["O", 0.8925, 0.4901, 0.7535], ["O", 0.1526, 0.0189, 0.5997], ["O", 0.5105, 0.5239, 0.6122], ["O", 0.8966, 0.1533, 0.9638], ["O", 0.427, 0.6145, 0.9079], ["La", 0.2783, 0.952, 0.9316], ["O", 0.525, 0.0301, 0.6104], ["O", 0.6842, 0.5786, 0.7131], ["La", 0.6826, 0.1015, 0.942], ["O", 0.3479, 0.9469, 0.863], ["O", 0.5385, 0.6675, 0.6643], ["O", 0.2009, 0.5581, 0.854], ["O", 0.6834, 0.5041, 0.9158], ["La", 0.1076, 0.1788, 0.9358], ["La", 0.9398, 0.6076, 0.9362], ["O", 0.4075, 0.5347, 0.815], ["O", 0.8794, 0.9322, 0.7966], ["O", 0.0399, 0.5114, 0.9614], ["O", 0.3367, 0.9697, 0.7635], ["O", 0.1684, 0.5491, 0.7438], ["O", 0.6294, 0.7899, 0.7545], ["O", 0.6909, 0.2761, 0.8633], ["O", 0.6688, 0.3514, 0.6095], ["O", 0.306, 0.1561, 0.9605], ["O", 0.2146, 0.9129, 0.658], ["Dy", 0.2309, 0.5718, 0.8108], ["O", 0.9218, 0.7644, 0.753], ["La", 0.7379, 0.5062, 0.8714], ["La", 0.9506, 0.936, 0.8744], ["La", 0.3181, 0.9554, 0.8157], ["O", 0.1003, 0.1496, 0.7562], ["O", 0.4506, 0.8432, 0.7169], ["O", 0.3527, 0.4124, 0.7006], ["La", 0.9398, 0.7605, 0.8106], ["Dy", 0.6006, 0.2042, 0.6406], ["Dy", 0.0166, 0.3279, 0.6404], ["O", 0.945, 0.9702, 0.7087], ["O", 0.1255, 0.8101, 0.9636], ["O", 0.3562, 0.2694, 0.9025]]}, "definitions": "The barrier for holes is the channel's valence edge less the insulator's, and that for electrons is the insulator's conduction edge less the channel's. By our own rule, the glass's valence edge passes over one filled level for every 20 anions, which in oxides usually puts it 0.2 to 0.7 eV under the highest, and with nitrogen can put it further. Its conduction edge passes over up to as many empty levels that are spread over fewer than ten atoms.", "run_times": ["r²SCAN and HSE06 on the channel's crystal in our DFT code (4 atoms): 11 s on 16 vCPUs (Intel Xeon).", "melt, quench and vibrations of the glass with PET-MAD, 6 runs (95 atoms): 1,650 to 1,878 s each on 4 vCPUs (AMD EPYC).", "r²SCAN relaxation of the glass in our DFT code, 6 runs (95 atoms): 185 to 616 s each on 16 vCPUs (AMD EPYC, Intel Xeon).", "levels of the glass in our DFT code, once with HSE06 and twice with dielectric-dependent PBE0, 6 runs (95 atoms): 263 to 731 s each on 16 vCPUs (AMD EPYC, Intel Xeon).", "melt and quench of the insulator on the channel with PET-MAD, 10 runs (277 atoms): 744 to 3,292 s each on 16 vCPUs (AMD EPYC, Intel Xeon).", "r²SCAN relaxation of the stack in our DFT code, 10 runs (367 atoms): 502 to 929 s each on 16 vCPUs (AMD EPYC, Intel Xeon)."]}